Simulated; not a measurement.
{"property": "migration barrier of a dopant or an impurity", "host": "YF3", "host_structure": "orthorhombic", "guest": "H", "defect": "interstitial H", "charge": -1, "unpaired_electrons": 0, "choice_of_charge": "A rough first look in r²SCAN tried the charges +1 and −1. This one was taken as the lowest of those over part of the gap. It needn't be the stable one at a given Fermi level.", "definition": "The highest point of the lowest path that was found on which the guest can travel without end in at least one direction, counted from the defect's lowest form (a form is a relaxed local minimum), at a fixed charge and spin. As for diffusion in equilibrium, the path needn't pass through that form, though a guest that starts there has to get out of it first. The guest may take a host atom's site while that atom stays beside it (within 3.3 Å for the lowest form, unless the path has a lower one, and about 4.6 Å on the way, or 0.3 Å more in the larger cell). It leaves out the energy to form the defect, and any trapping at others.", "method": "Plane-wave PAW DFT in our DFT code, on the host's r²SCAN lattice, with the supercell fixed and all atoms free. Forms were relaxed from many starts and joined by climbing-image elastic bands, in r²SCAN at 420 eV, in 64 sites with one mean-value k-point. The search then went on from its low forms and hops in 256 sites with the Γ point. In all it took 87 relaxations and 58 bands in r²SCAN. r²SCAN's barrier is from single points on the deciding structures, at 520 eV with one mean-value k-point. HSE06's adds to each of those the change from r²SCAN to HSE06 in the 64-site cell, where both relaxed the forms and the bands. HSE06 had no search of its own. The barrier has no spin polarisation. Single points at 420 eV, with the searches' k-points, then tested the lowest form and the highest saddle against r²SCAN's triplet and, if that lay under 2.5 eV above, against a start with opposite spins. Warnings about magnetism can come from those. A charged cell has a uniform background, and no correction, which would nearly cancel in a barrier. There is no zero-point, thermal, spin–orbit or added dispersion term.", "known_errors": "Against measured barriers of interstitials, r²SCAN missed 13 in covalent semiconductors, mostly silicon, by 0.11 eV on average (at worst 0.75 too low); 5 of H, Li and He in TiO₂, SnO₂ and In₂O₃ by 0.42 eV on average (at worst 1.15 too low); and 10 loosely measured ones, most in nitrides, by 0.43 eV on average (at worst 1.15 too low). HSE06 did about as well. None was of a halogen or in HfO₂, ZrO₂ or Al₂O₃, and a measured barrier can include trapping or be along a harder direction. The search can miss a lower form or path. A second one, with other random starts and twice the effort, moved 3 of 97 barriers by over 0.1 eV. VASP, on the same structures, came within 0.02 eV of 18 r²SCAN barriers of closed-shell defects in hosts with a gap, on average, and 0.11 at worst.", "migration_barrier_eV": {"r2SCAN": 0.44, "HSE06": 0.46}, "r2SCAN_barrier_is_for_travel": "in all three dimensions, to within about 0.05 eV", "directions": {"about": "These are r²SCAN's as relaxed, and those by extent count from form A. Directions and planes are in the conventional cell, and stand for their equivalents, which together may span more dimensions than one path does. All but the lowest had a lighter search, and so are upper bounds.", "r2SCAN_barriers_by_extent_of_travel_eV": {"along [1 0 0]": 0.44, "in all three dimensions": 0.47}}, "path": {"about": "Structures and energies here are r²SCAN's as relaxed, before the final single points, and energies count from form A. A letter stands for all of a form's copies by symmetry, and a hop may be taken either way. Up to five of the lowest forms are listed, with those on the path. Other atoms than those named may lie well off their sites.", "forms": {"A": {"r2SCAN_energy_eV": 0.0, "is": "H between the sites. Nearest to the guest are 2 Y at 1.96 to 2.09 Å and 4 F at 2.12 to 2.24 Å."}, "B": {"r2SCAN_energy_eV": 0.33, "is": "H 0.7 Å from a site of F, with a displaced F atom 2.1 Å from it. Nearest to the guest are 1 F at 2.11 Å, 2 Y at 2.16 to 2.25 Å, 4 F at 2.34 to 2.41 Å and 1 Y at 2.45 Å."}, "C": {"r2SCAN_energy_eV": 0.34, "is": "H 0.4 Å from a site of F, with a displaced F atom 2.1 Å from it. Nearest to the guest are 1 Y at 2.01 Å, 1 F at 2.07 Å, 2 Y at 2.26 to 2.43 Å and 2 F at 2.37 Å."}, "D": {"r2SCAN_energy_eV": 0.42, "is": "H between the sites. Nearest to the guest are 2 Y at 2.01 to 2.17 Å, 2 F at 2.09 to 2.15 Å and 1 F at 2.42 Å."}}, "hops": [{"hop": 1, "between": ["B", "A"], "largest_moves": "H by 2.3 Å and F by 1.4 Å", "r2SCAN_energies_along_it_eV": [0.33, 0.42, 0.44, 0.4, 0.25, 0.14, 0.05, 0.0], "is_the_highest": true}, {"hop": 2, "between": ["B", "A"], "largest_moves": "H by 2.6 Å and F by 1.5 Å", "r2SCAN_energies_along_it_eV": [0.33, 0.36, 0.34, 0.29, 0.21, 0.14, 0.06, 0.0]}], "a_sequence_of_hops_that_repeats": [1, 2], "at_the_highest_saddle": "Nearest to the guest are 2 Y at 2.03 to 2.16 Å, 2 F at 2.12 to 2.13 Å and 2 F at 2.37 to 2.44 Å."}, "r2SCAN_as_relaxed_by_sites_in_the_supercell_eV": {"64": 0.51, "256": 0.44, "64, for the larger cell's form and saddle": 0.51}, "structures": {"about": "The cells are the host's r²SCAN ones. The atoms are those within 4.5 Å of the guest, in Å from it, as r²SCAN relaxed them. The saddle needn't lie beside the lowest form.", "space_group": "Pnma (62)", "conventional_cell_ang": [[6.374, 0.0, 0.0], [0.0, 6.862, 0.0], [0.0, 0.0, 4.377]], "supercell_ang": [[12.748, 0.0, -8.754], [-12.748, 0.0, -8.754], [0.0, 13.723, 8.754]], "lowest_form": ["H 0.00 0.00 0.00", "Y 0.95 0.00 -1.71", "Y -1.94 0.00 0.76", "F -1.49 0.01 -1.51", "F -0.30 -1.51 1.47", "F -0.30 1.52 1.46", "F 2.23 0.00 0.25", "F 0.84 -2.19 -1.00", "F 0.84 2.19 -1.00", "Y 1.10 0.00 2.51", "F -2.26 -2.15 0.01", "F -2.26 2.16 0.01", "F -1.02 0.00 3.32", "Y -0.42 -3.46 0.38", "Y -0.42 3.47 0.38", "F -0.19 -1.29 -3.27", "F -0.19 1.29 -3.27", "F 2.92 -1.28 -2.10", "F 2.92 1.28 -2.10", "F 3.01 -1.29 2.29", "F 3.01 1.29 2.29", "F 1.81 -3.44 1.02", "F 1.81 3.45 1.02", "Y -2.14 0.00 -3.58", "F 0.97 -2.15 3.44", "F 0.97 2.16 3.44", "F -3.31 -1.29 2.24", "F -3.31 1.29 2.24", "F -1.41 -3.46 -2.00", "F -1.41 3.47 -2.00", "F -4.25 0.00 0.19", "F -3.50 -1.33 -2.21", "F -3.50 1.33 -2.21", "Y 4.32 0.00 0.90"], "highest_saddle": ["H 0.00 0.00 0.00", "Y -0.73 1.36 1.31", "F 0.71 0.02 -2.00", "F -0.49 -1.54 1.39", "Y 0.65 -1.94 -0.67", "F 1.58 1.55 0.85", "F -1.84 1.42 -0.72", "F 2.60 -0.75 -0.50", "F -1.51 -1.91 -1.35", "F 0.50 0.18 2.81", "Y 2.37 1.37 -1.29", "F -2.59 0.03 1.62", "F 0.47 2.60 -1.54", "F 1.83 -2.10 1.55", "Y -0.81 1.36 -3.00", "Y -2.54 -2.16 0.92", "F -0.59 3.53 0.60", "F -0.76 -3.60 0.39", "F -2.74 0.08 -2.72", "F 0.47 2.68 2.82", "F -3.82 -0.82 -0.50", "F 1.66 -2.15 -2.86", "F -0.69 -0.79 -3.84", "Y 0.55 -2.04 3.42", "F 3.71 0.08 1.69", "F -2.70 2.62 1.63", "Y 2.39 1.38 3.06", "F 2.56 -3.33 -0.53", "F 1.35 1.53 -3.76", "F -1.81 -2.27 3.16", "F -1.85 1.36 3.74", "F 2.60 3.54 -0.55", "Y -4.01 1.35 -1.33"]}, "warnings_in_any_run_including_those_set_aside": {"cutoff_below_recommended": "The cutoff of 420 eV is below the recommended 500 eV.", "changed_orbitals": "An atom's p, d or f electrons moved to other orbitals or atoms between two SCF runs.", "barrier_in_doubt": "The path is highest at an end point, so it has no barrier, to the accuracy of force_tolerance.", "neb_end_point": "The first end point is at least 0.103 eV higher than another geometry on the same side of the energy maximum, so the barrier from this end point is underestimated."}, "run_times": ["a first look at one charge, with several r²SCAN relaxations side by side, in our DFT code (65 atoms): 106 s on 16 vCPUs (AMD EPYC).", "a stretch of the search, which is many r²SCAN relaxations and elastic bands, in our DFT code, 2 runs (65 to 257 atoms): 2,574 to 4,453 s each on 16 vCPUs (AMD EPYC).", "r²SCAN single point, in our DFT code, 2 runs (65 atoms): 14 to 18 s each on 16 vCPUs (AMD EPYC).", "r²SCAN single point, at the higher cutoff and on the finer mesh, in our DFT code, 5 runs (257 atoms): 75 to 94 s each on 16 vCPUs (AMD EPYC).", "relaxations in r²SCAN and then in HSE06, in our DFT code (65 atoms): 49 s on 16 vCPUs (AMD EPYC).", "elastic bands in r²SCAN and then in HSE06, with their ends' relaxations, in our DFT code, 4 runs (65 atoms): 218 to 305 s each on 16 vCPUs (AMD EPYC).", "HSE06 single point, in our DFT code (65 atoms): 32 s on 16 vCPUs (AMD EPYC).", "r²SCAN single points that test a closed shell against spin-polarised states, in our DFT code, 3 runs (65 to 257 atoms): 43 to 239 s each on 16 vCPUs (AMD EPYC)."]}